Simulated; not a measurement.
{"formula": "FePSe", "space_group": "Pmn2_1", "property": "relaxed structure and formation energy", "method": {"name": "r²SCAN", "program": "dft", "known_error": "On magnetic metals in our tests, it missed measured formation enthalpies by 0.08 eV per atom and volumes by 2% on average. Its competing phases and elements may have used any of our builds. Put on one zero, their energies agreed within 0.13 meV per atom in nine of ten, but about one magnetic run in fifty ended in another state."}, "notes": ["A learned potential took the relaxation's first steps, and DFT finished it. No distortion of lower symmetry was looked for, except any that an order of spins or orbitals brings, so the crystal may be unstable against one.", "The hull is built from a list of measured and predicted phases of these elements, in the same method. Most of those were relaxed by a learned potential and then loosely by DFT, which in a few left the potential's cell as it was.", "In our tests the cohesive energies of 22 transition metals missed by 0.4 eV per atom on average, and a compound carries its elements' errors in proportion.", "The states at the Fermi level are averaged over about 0.1 eV.", "r²SCAN can give a metal moments that are too large, or that the real one lacks, and can choose the wrong order."], "values": {"formation_energy_eV_per_atom": -0.313, "energy_above_hull_meV_per_atom": 77, "cohesive_energy_eV_per_atom": 3.84, "band_gap_eV": 0.0, "states_at_fermi_level_per_eV_per_atom": 0.1, "unenhanced_sommerfeld_coefficient_mJ_per_K2_per_mol_of_atoms": 0.24, "density_g_per_cm3": 6.15, "volume_Å3_per_atom": 14.92, "magnetic_order": "antiferromagnetic", "kind_of_order_is_decided_in_this_method": true, "net_moment_μB_per_formula_unit": 0.0, "dimensions_of_bonding": 3, "is_polar": true, "nearest_neighbours_Å": {"Fe–P": 2.23, "P–Se": 2.36}, "neighbours": {"Fe": "3 P (1 at 2.23 and 2 at 2.28 Å) and 3 Se (1 at 2.36 and 2 at 2.39 Å) [FeP₃Se₃ octahedron, angles 86 to 95°]", "P": "3 Fe (1 at 2.23 and 2 at 2.28 Å) and 1 Se at 2.36 Å", "Se": "1 P at 2.36 Å and 3 Fe (1 at 2.36 and 2 at 2.39 Å)"}, "shortest_distances_of_other_pairs_Å": {"Fe–Fe": 3.25}, "lowest_mixture_of_other_formulas": [{"formula": "Fe4Se5", "space_group": "P4/n", "share_of_atoms": 0.545, "formation_energy_eV_per_atom": -0.429, "structure_is_from": "our own calculations"}, {"formula": "FeP4", "space_group": "C2/c", "share_of_atoms": 0.404, "formation_energy_eV_per_atom": -0.353, "structure_is_from": "the Materials Project"}, {"formula": "FePSe3", "space_group": "P-1", "share_of_atoms": 0.051, "formation_energy_eV_per_atom": -0.261}], "energy_above_that_mixture_meV_per_atom": 77}, "measured": ["Measured on FePSe (arsenopyrite type, P21/c): density 6.2 g/cm³ (298 K, X-ray density)."], "structure": {"cell": {"a": 3.247, "b": 4.836, "c": 5.7}, "sites": [["Fe", "2a", 0, 0.2342, 0], ["P", "2a", 0, 0.0539, 0.3605], ["Se", "2a", 0, 0.4332, 0.6214]], "relaxed_in": "r²SCAN", "before_relaxation": {"source": "a calculated one from the Open Quantum Materials Database", "space_group": "Pmn2_1", "cell": {"a": 3.161, "b": 4.909, "c": 5.698}, "sites": [["Fe", "2a", 0, 0.2343, 0], ["P", "2a", 0, 0.0521, 0.3573], ["Se", "2a", 0, 0.4298, 0.624]]}}, "notes_on_the_results": {"notes": ["Through its 3 Se, Fe shares corners with 6 Fe (Fe–Se–Fe 86 to 123°). That count leaves out P.", "The formation energy is relative to ferromagnetic bcc Fe, black P (measured enthalpies usually start from red P or else from white P, which lies higher) and trigonal Se.", "Another structure of this formula, one from OQMD in space group P2_1/c, lies 74 meV per atom below the crystal. That structure has a formation energy of −0.387 eV per atom and 14.5 Å³ per atom, and is listed with 12 atoms in its primitive cell. On its own mesh of k-points, that structure's gap is 1.2 eV in r²SCAN.", "It has no gap, as the valence and conduction bands overlap, by at least 0.35 eV."]}, "run_times": {"relaxation_and_ground_state": ["The learned potential PET-OMat, first guess at the structure, which DFT may not use (6 atoms): 6 s on 4 vCPUs (Intel Xeon).", "r²SCAN single point, 11 runs (6 atoms): from 11 s (108 k-points, spin-polarised) to 65 s (924 k-points, spin-polarised) on 4 vCPUs (Intel Xeon), summing to 6.0 min.", "r²SCAN single point, 15 runs (spin-polarised): from 6 s (12 atoms, 240 k-points, light settings) to 41 s (24 atoms, 128 k-points, light settings) on 16 vCPUs, summing to 4.3 min.", "r²SCAN relaxation, 3 runs (spin-polarised): from 27 s (6 atoms, 432 k-points, 7 steps) to 37 s (12 atoms, 252 k-points, 9 steps) on 16 vCPUs (Intel Xeon), summing to 94 s.", "r²SCAN single point with band energies, 5 runs (6 atoms, 924 k-points, spin-polarised): from 17 s (bands at 48 k-points) to 68 s (bands at 1,117 k-points) on 16 vCPUs, summing to 3.2 min.", "Together these used 2.8 vCPU-hours."]}}